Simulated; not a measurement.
{"formula": "Tl2PaSn2S6", "space_group": "C2/m", "property": "orbital make-up of the electronic states", "method": {"name": "r²SCAN+rVV10, with Löwdin's projections of the states", "program": "our DFT code", "known_error": "In our tests on 61 crystals, our DFT code and VASP agreed within 0.05 eV on a centre and 1 point on a share nine times in ten, but another choice of orbitals often changes a share by 10 to 60% of itself, and typically moves a centre by 0.1 eV, or by 0.3 for an early metal's d and 0.7 for a metal's p."}, "notes": ["Our DFT code projects the states on free atoms' orbitals, made orthogonal by Löwdin's method, and our own script averages over energy, so counts and shares are approximate.", "A shell's centre is the mean energy of the middle 80% of its filled states, over all its element's atoms, and its marks are the means around their 10% and 90% points. Its count includes its share of the bonds, so a formally empty shell has one too.", "In reality the 5f states of Pa are much changed by spin–orbit coupling and by correlation, which are left out, so their figures are only a rough guide.", "Densities of states are of both spins, and are converged to about 5%, except beside narrow peaks and in dips. Those at the Fermi level are averaged over about 0.1 eV, so beside a steep edge they take in its tail.", "The rest of the states lies in shells that aren't named, such as most elements' outer s, or in no orbital, as between the atoms. Most metals' empty p shells aren't projected on, so their neighbours' counts and shares take in part of that weight.", "The d shell of Pa is wide enough to take in part of the neighbours' states, so its weight in the filled states and at the Fermi level can be too high.", "These states are calculated without spin–orbit coupling, which would split Sn 5p and Tl 6p.", "The remaining notes are on the crystal's structure and ground state.", "Few compounds of Pa have been made, so a missing competing phase is likelier than usual."], "values": {"filled_shells": {"Tl 6s": {"electrons_per_atom": 1.9, "centre_eV": -4.66, "lower_mark_eV": -6.2, "upper_mark_eV": -1.4}, "Tl 6p": {"electrons_per_atom": 0.9, "centre_eV": null, "lower_mark_eV": null, "upper_mark_eV": -1.6}, "Pa 6d": {"electrons_per_atom": 2.8, "centre_eV": null, "lower_mark_eV": null, "upper_mark_eV": -0.6}, "Pa 5f": {"electrons_per_atom": 1.6, "centre_eV": -1.92, "lower_mark_eV": -3.8, "upper_mark_eV": -0.4}, "Sn 5s": {"electrons_per_atom": 1.7, "centre_eV": -5.44, "lower_mark_eV": -9.8, "upper_mark_eV": -0.2}, "Sn 5p": {"electrons_per_atom": 1.7, "centre_eV": null, "lower_mark_eV": null, "upper_mark_eV": -2.6}, "S 3p": {"electrons_per_atom": 4.5, "centre_eV": -2.85, "lower_mark_eV": -5.3, "upper_mark_eV": -1.5}}, "states_at_the_fermi_level_per_eV_per_atom": 0.47, "mean_states_per_eV_per_atom_in_ranges_from_the_fermi_level": {"−1.5 to 0 eV": 0.31, "−0.3 to 0 eV": 0.42, "0 to 0.3 eV": 0.3, "0 to 1.5 eV": 0.45}, "shares_at_the_fermi_level_percent": {"S 3p": 39, "Sn 5s": 30, "Pa 5f": 15, "Pa 6d": 7, "Tl 6p": 3, "Tl 6s": 2, "Sn 5p": 1, "the rest": 3}, "states_at_the_fermi_level_per_eV_per_atom_of_its_element": {"Tl 6s": 0.041, "Tl 6p": 0.088, "Pa 6d": 0.34, "Pa 5f": 0.77, "Sn 5s": 0.77, "Sn 5p": 0.026, "S 3p": 0.34}}, "structure": {"cell": {"a": 6.996, "b": 11.984, "c": 7.711, "beta": 107.8}, "sites": [["Tl", "4g", 0, 0.1707, 0], ["Pa", "2c", 0, 0, 0.5], ["Sn", "4h", 0, 0.3324, 0.5], ["S", "4i", 0.2462, 0, 0.2975], ["S", "8j", 0.2259, 0.1607, 0.6969]], "relaxed_in": "r²SCAN+rVV10", "starting_structure": "a calculated one from the Alexandria database"}, "ground_state": {"method": "r²SCAN+rVV10", "program": "our DFT code", "energy_above_hull_meV_per_atom": 51, "magnetic_order": "none"}, "notes_on_the_results": {"notes": ["Part of Tl 6p lies far down, among the s bands, which pull its lower mark down to −12.8 eV, and can pull its centre too, which comes out at −4.81 eV, so neither is given as a value.", "Part of Pa 6d lies far down, among the s bands, which pull its lower mark down to −13.0 eV, and can pull its centre too, which comes out at −5.01 eV, so neither is given as a value.", "Part of Sn 5p lies far down, among the s bands, which pull its lower mark down to −12.8 eV, and can pull its centre too, which comes out at −5.14 eV, so neither is given as a value.", "Energies are from the Fermi level, and states are counted down to −12 eV, or −17 for Tl 6s, Tl 6p, Pa 6d, Sn 5s, Sn 5p and S 3p. A shell may have gaps between its marks, so its centre is a mean and needn't be a level. Weight in a distant band can pull a mark far out, and the centre too.", "Within 1.5 eV of the Fermi level the density of states, per eV and atom and averaged over about 0.1 eV, is highest (1.75) at +1.35 eV. Unaveraged, it is under 0.002, as in a gap or a very light band, from about +0.22 to +1.07 eV.", "The remaining notes are on the crystal's structure and ground state.", "The ground state's Fermi level lies about 0.2 eV below a gap of about 0.9 eV, with 1 hole between them for every 11 atoms."]}, "run_times": {"this_property": ["Our DFT code, r²SCAN+rVV10 single point with density of states (11 atoms, 180 k-points, 1,089-point k-mesh for the density of states): 60 s on 16 vCPUs (Intel Xeon)."]}}